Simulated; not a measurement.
{"formula": "MnAu2Zn3", "space_group": "Cmmm", "property": "Mössbauer parameters", "of": {"nucleus": "197Au"}, "method": {"name": "r²SCAN", "program": "dft", "known_error": "Those of linear gold(I) were 11 to 38% too small, and those of square-planar gold(III) up to 1.9 mm/s off, most of all where the measured one is near zero. These runs use the DFT code's usual PAW data, as the ground state did."}, "notes": ["The hyperfine field rests on the calculated magnetic order, leaves out its orbital and dipolar parts, which can be as large, and isn't given as a value. It has hardly been tested at this nucleus, and may be several times off.", "Spin–orbit coupling is left out, which can move the gradients at and beside Au. In our tests it moved some heavy elements' by next to nothing, and Bi's in Bi₂Se₃ by over half.", "The gradients are those of the magnetic state, whose order, uneven filling of the orbitals or slight distortion can give a site a gradient or an asymmetry that the structure's symmetry forbids.", "The line was fitted to shifts from −1.47 to +2.45 mm/s, so one outside that range may be further off.", "The remaining notes are on the crystal's structure and ground state.", "r²SCAN can give a metal moments that are too large, or that the real one lacks, and can choose the wrong order."], "structure": {"cell": {"a": 3.928, "b": 11.969, "c": 3.877}, "sites": [["Mn", "2a", 0, 0, 0], ["Au", "4i", 0, 0.3388, 0], ["Zn", "2c", 0.5, 0, 0.5], ["Zn", "4j", 0, 0.1651, 0.5]], "relaxed_in": "r²SCAN", "starting_structure": "a calculated one from the Alexandria database"}, "values": {"sites": {"Au": {"isomer_shift_mm_per_s": null, "quadrupole_splitting_mm_per_s": 0.97, "Vzz_1e21_V_per_m2": 8.98, "asymmetry": 0.34, "Vzz_axis": "along c", "contact_hyperfine_field_T": null}}}, "ground_state": {"method": "r²SCAN", "program": "dft", "energy_above_hull_meV_per_atom": 25, "magnetic_order": "antiferromagnetic"}, "notes_on_the_results": {"notes": ["The parameters are for atoms at rest. Velocities are for the γ ray of 77.3 keV. The splitting has the sign of eQVzz, for the ground level's tabulated quadrupole moment Q of +547 mb (Stone, IAEA, INDC(NDS)-0833, 2021).", "At Au the isomer shift comes out as +2.75 mm/s.", "At Au the calculation gives a contact hyperfine field of size 79.5 T.", "By Löwdin's projections in the DFT code, Au's d orbitals hold 9.74 electrons, and dxy + dx²−y² − (dxz + dyz)/2 − dz² is −0.01, with z along the axis of Vzz. These counts move charge from anions to cations, so they compare only between sites with like neighbours, and to about 0.03 electron. A positive imbalance makes Vzz more positive, but uneven p orbitals, which aren't counted, often outweigh it.", "The isomer shift is against a source in Pt, from the density at the nucleus by a straight line that is fitted to the measured shifts of 12 sites. It misses those by nearly a fifth of their range, so the shift isn't given as a value."]}, "run_times": {"this_property": ["r²SCAN single point with electric field gradients (12 atoms, 1,080 k-points, spin-polarised): 73 s on 16 vCPUs (Intel Xeon).", "r²SCAN single point with electric field gradients on a coarser k-mesh as a check (12 atoms, 540 k-points, spin-polarised): 2.3 min on 4 vCPUs (Intel Xeon).", "r²SCAN single point (12 atoms, 540 k-points, spin-polarised): 28 s on 16 vCPUs (AMD EPYC).", "Together these used 36 vCPU-minutes."]}}